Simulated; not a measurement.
{"formula": "Ba4NiSbO8", "space_group": "Cmmm", "property": "infrared spectrum", "method": {"name": "r²SCAN+U (U = 2.4 eV on Ni), from the harmonic vibrations at Γ and the Born charges, with those charges from Berry phases, and with the electronic permittivity in HSE06", "program": "dft", "known_error": "In our tests of r²SCAN on 200 measured infrared and Raman lines of 41 crystals, half of the frequencies were within 1.6% and nine in ten within 7%, soft ones worst, but no intensity was compared with a measurement; none of those tests was on a magnet."}, "notes": ["In our tests HSE06's electronic permittivity was 5% below the measured one in MnO, and 7 to 25% below PBEsol+U's in four oxides.", "By symmetry, the optical modes are 6Ag + 5B1g + 2B2g + 5B3g, seen in Raman spectra alone; 7B1u + 6B2u + 7B3u, seen in infrared spectra alone; and Au, seen in neither.", "Only a few kinds of bond are examined in naming a mode's motion, so it may also stretch others.", "The magnetic order has less symmetry than the atoms, and the modes are averaged over its domains, so any splitting that it causes is left out.", "The lines are at their harmonic, transverse frequencies. Stability away from Γ wasn't calculated. Intensities are areas, averaged over directions and for a mole of the formula as it's written. A relative one has the largest as 100, and is null where symmetry forbids the line. Brackets give the direction of the field that is absorbed. Only the main shares of the kinetic energy are given.", "The values leave out spin–orbit coupling.", "The remaining notes are on the crystal's structure and ground state.", "In our tests on oxides, the gap in r²SCAN with a U missed measured ones by 0.5 eV on average, and was about as often too wide as too narrow.", "r²SCAN+U can choose the wrong magnetic order, or give one to a crystal that really has none."], "caution": "Some of these results are doubtful; see the notes after them.", "values": {"infrared_active_lines": 20, "strongest_line_cm-1": 311, "its_intensity_km_per_mol": 1962, "total_intensity_km_per_mol": 10037, "highest_polar_longitudinal_frequency_cm-1": 640, "lines": [{"frequency_cm-1": 90, "symmetry": "B3g", "relative_intensity": null, "raman_active": true, "kinetic_energy": "Ba 99%"}, {"frequency_cm-1": 93, "symmetry": "B1g", "relative_intensity": null, "raman_active": true, "kinetic_energy": "Ba 99%"}, {"frequency_cm-1": 95, "symmetry": "B3u (∥ a)", "relative_intensity": 2, "raman_active": false, "kinetic_energy": "Ba 87%"}, {"frequency_cm-1": 109, "symmetry": "B2u (∥ b)", "relative_intensity": 0, "raman_active": false, "kinetic_energy": "Ba 99%"}, {"frequency_cm-1": 114, "symmetry": "B3g", "relative_intensity": null, "raman_active": true, "kinetic_energy": "Ba 99%"}, {"frequency_cm-1": 116, "symmetry": "B1u (∥ c)", "relative_intensity": 3, "raman_active": false, "kinetic_energy": "Ba 84%"}, {"frequency_cm-1": 122, "symmetry": "B1g", "relative_intensity": null, "raman_active": true, "kinetic_energy": "Ba 90%"}, {"frequency_cm-1": 130, "symmetry": "Ag", "relative_intensity": null, "raman_active": true, "kinetic_energy": "Ba 100%"}, {"frequency_cm-1": 146, "symmetry": "B3u (∥ a)", "relative_intensity": 17, "raman_active": false, "kinetic_energy": "Ba 37%, Ni 26%, O 23%"}, {"frequency_cm-1": 149, "symmetry": "B1u (∥ c)", "relative_intensity": 18, "raman_active": false, "kinetic_energy": "Ba 45%, Ni 22%, O 20%"}, {"frequency_cm-1": 160, "symmetry": "Ag", "relative_intensity": null, "raman_active": true, "kinetic_energy": "Ba 100%"}, {"frequency_cm-1": 163, "symmetry": "B3g", "relative_intensity": null, "raman_active": true, "kinetic_energy": "O 98%"}, {"frequency_cm-1": 168, "symmetry": "B2u (∥ b)", "relative_intensity": 29, "raman_active": false, "kinetic_energy": "Ba 36%, Sb 26%, O 22%"}, {"frequency_cm-1": 184, "symmetry": "B2g", "relative_intensity": null, "raman_active": true, "kinetic_energy": "O 100%"}, {"frequency_cm-1": 187, "symmetry": "B1g", "relative_intensity": null, "raman_active": true, "kinetic_energy": "O 89%"}, {"frequency_cm-1": 198, "symmetry": "B3u (∥ a)", "relative_intensity": 11, "raman_active": false, "kinetic_energy": "O 48%, Ni 27%, Sb 16%"}, {"frequency_cm-1": 204, "symmetry": "B1u (∥ c)", "relative_intensity": 9, "raman_active": false, "kinetic_energy": "O 46%, Ni 34%, Sb 16%"}, {"frequency_cm-1": 227, "symmetry": "B2u (∥ b)", "relative_intensity": 7, "raman_active": false, "kinetic_energy": "Ni 42%, Sb 34%, O 23%"}, {"frequency_cm-1": 254, "symmetry": "B1g", "relative_intensity": null, "raman_active": true, "kinetic_energy": "O 100%"}, {"frequency_cm-1": 254, "symmetry": "B3g", "relative_intensity": null, "raman_active": true, "kinetic_energy": "O 100%"}, {"frequency_cm-1": 272, "symmetry": "B3u (∥ a)", "relative_intensity": 1, "raman_active": false, "kinetic_energy": "O 96%"}, {"frequency_cm-1": 272, "symmetry": "B1u (∥ c)", "relative_intensity": 2, "raman_active": false, "kinetic_energy": "O 96%"}, {"frequency_cm-1": 294, "symmetry": "Au", "relative_intensity": null, "raman_active": false, "kinetic_energy": "O 100%"}, {"frequency_cm-1": 310, "symmetry": "B3u (∥ a)", "relative_intensity": 99, "raman_active": false, "kinetic_energy": "O 69%, Sb 19%"}, {"frequency_cm-1": 311, "symmetry": "B1u (∥ c)", "relative_intensity": 100, "raman_active": false, "kinetic_energy": "O 70%, Sb 19%"}, {"frequency_cm-1": 346, "symmetry": "B3u (∥ a)", "relative_intensity": 2, "raman_active": false, "kinetic_energy": "O 53%, Ni 27%, Sb 18%"}, {"frequency_cm-1": 352, "symmetry": "B1u (∥ c)", "relative_intensity": 2, "raman_active": false, "kinetic_energy": "O 56%, Ni 25%, Sb 16%"}, {"frequency_cm-1": 360, "symmetry": "B3g", "relative_intensity": null, "raman_active": true, "kinetic_energy": "O 100%"}, {"frequency_cm-1": 361, "symmetry": "B1g", "relative_intensity": null, "raman_active": true, "kinetic_energy": "O 100%"}, {"frequency_cm-1": 368, "symmetry": "B2g", "relative_intensity": null, "raman_active": true, "kinetic_energy": "O 100%", "motion": "stretches Sb–O and Ni–O"}, {"frequency_cm-1": 376, "symmetry": "B2u (∥ b)", "relative_intensity": 44, "raman_active": false, "kinetic_energy": "O 74%"}, {"frequency_cm-1": 380, "symmetry": "Ag", "relative_intensity": null, "raman_active": true, "kinetic_energy": "O 100%"}, {"frequency_cm-1": 414, "symmetry": "Ag", "relative_intensity": null, "raman_active": true, "kinetic_energy": "O 100%"}, {"frequency_cm-1": 429, "symmetry": "B2u (∥ b)", "relative_intensity": 28, "raman_active": false, "kinetic_energy": "O 76%, Ni 23%", "motion": "stretches Ni–O"}, {"frequency_cm-1": 526, "symmetry": "Ag", "relative_intensity": null, "raman_active": true, "kinetic_energy": "O 100%", "motion": "stretches Sb–O"}, {"frequency_cm-1": 542, "symmetry": "B2u (∥ b)", "relative_intensity": 39, "raman_active": false, "kinetic_energy": "O 90%", "motion": "stretches Sb–O"}, {"frequency_cm-1": 561, "symmetry": "B1u (∥ c)", "relative_intensity": 50, "raman_active": false, "kinetic_energy": "O 93%", "motion": "stretches Sb–O and Ni–O"}, {"frequency_cm-1": 561, "symmetry": "B3u (∥ a)", "relative_intensity": 50, "raman_active": false, "kinetic_energy": "O 93%", "motion": "stretches Sb–O and Ni–O"}, {"frequency_cm-1": 667, "symmetry": "Ag", "relative_intensity": null, "raman_active": true, "kinetic_energy": "O 100%", "motion": "stretches Sb–O and Ni–O"}]}, "structure": {"cell": {"a": 5.776, "b": 13.111, "c": 5.766}, "sites": [["Ba", "4i", 0, 0.3547, 0], ["Ba", "4j", 0, 0.1424, 0.5], ["Ni", "2a", 0, 0, 0], ["Sb", "2c", 0.5, 0, 0.5], ["O", "4i", 0, 0.1487, 0], ["O", "4j", 0, 0.3473, 0.5], ["O", "8o", 0.2557, 0, 0.2549]], "relaxed_in": "r²SCAN+U (U = 2.4 eV on Ni)", "starting_structure": "a calculated one, made by putting other elements into a structure from the Materials Project or the Crystallography Open Database and relaxing it with the learned potential PET-OMat"}, "ground_state": {"method": "r²SCAN+U", "program": "dft", "energy_above_hull_meV_per_atom": 0, "magnetic_order": "antiferromagnetic"}, "notes_on_the_results": {"notes": ["The second strongest line, at 310 cm⁻¹, is 99% as strong as the strongest, so a small error could make them change places.", "The Born charges, as means over directions and each element's atoms, are 2.76 for Ba, 2.22 for Ni, 5.15 for Sb and −2.30 for O. A line's dipole needn't follow from the mean Born charges, since their principal values run from 1.11 to 2.78 for Ni and from −3.52 to −1.41 for O."]}, "run_times": {"this_property": ["r²SCAN+U finite-difference Γ-point phonons with their ground state (28 atoms, 60 k-points, spin-polarised): 12 min on 16 vCPUs (AMD EPYC).", "r²SCAN+U single point with Berry-phase polarisation, 27 runs (28 atoms, 150 k-points, spin-polarised): 30 s to 2.5 min each on 16 vCPUs, summing to 46 min.", "HSE06 single point (28 atoms, 18 k-points, spin-polarised): 8.3 min on 16 vCPUs (AMD EPYC).", "HSE06 DFPT permittivity and Born charges with their ground state (28 atoms, 18 k-points, further k-points of its own for the field's response, spin-polarised): 10 min on 32 vCPUs (AMD EPYC).", "Together these used 23 vCPU-hours."]}}